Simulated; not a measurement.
{"formula": "Ba2InSbTe5", "space_group": "Cmc2_1", "property": "orbital make-up of the electronic states", "method": {"name": "r²SCAN+rVV10, with Löwdin's projections of the states", "program": "our DFT code", "known_error": "In our tests on 61 crystals, our DFT code and VASP agreed within 0.05 eV on a centre and 1 point on a share nine times in ten, but another choice of orbitals often changes a share by 10 to 60% of itself, and typically moves a centre by 0.1 eV, or by 0.3 for an early metal's d and 0.7 for a metal's p."}, "notes": ["Our DFT code projects the states on free atoms' orbitals, made orthogonal by Löwdin's method, and our own script averages over energy, so counts and shares are approximate.", "A shell's centre is the mean energy of the middle 80% of its filled states, over all its element's atoms, and its marks are the means around their 10% and 90% points. Its count includes its share of the bonds, so a formally empty shell has one too.", "Energies are from the valence-band top, and states are counted down to −17 eV. A shell may have gaps between its marks, so its centre is a mean and needn't be a level. Weight in a distant band can pull a mark far out, and the centre too.", "The shares of the highest filled and the lowest empty state are means over any states that are degenerate with them. Those within 0.3 eV can differ, since a flatter band nearby can outweigh that state.", "The rest of the states lies in shells that aren't named, such as most elements' outer s, or in no orbital, as between the atoms. Most metals' empty p shells aren't projected on, so their neighbours' counts and shares take in part of that weight.", "The empty d shell of Ba is projected on for the shares, and not for the counts.", "The d shell of Ba is wide enough to take in part of the neighbours' states, so its weight in the filled states can be too high.", "These states are calculated without spin–orbit coupling, which would split Ba 5p, In 5p, Sb 5p and Te 5p.", "The remaining notes are on the crystal's structure and ground state.", "Without spin–orbit coupling, a narrow gap in r²SCAN+rVV10 of a compound of Sb, Te, Hg or Tl can be too wide as well as too narrow."], "values": {"filled_shells": {"Ba 5p": {"electrons_per_atom": 6.0, "centre_eV": -13.17, "lower_mark_eV": -13.3, "upper_mark_eV": -12.6}, "In 5s": {"electrons_per_atom": 1.1, "centre_eV": -5.96, "lower_mark_eV": -11.0, "upper_mark_eV": -3.6}, "In 5p": {"electrons_per_atom": 1.8, "centre_eV": null, "lower_mark_eV": null, "upper_mark_eV": -1.3}, "Sb 5s": {"electrons_per_atom": 1.9, "centre_eV": -8.51, "lower_mark_eV": -11.7, "upper_mark_eV": -1.5}, "Sb 5p": {"electrons_per_atom": 2.6, "centre_eV": null, "lower_mark_eV": null, "upper_mark_eV": -1.7}, "Te 5s": {"electrons_per_atom": 1.8, "centre_eV": -10.47, "lower_mark_eV": -11.7, "upper_mark_eV": -7.8}, "Te 5p": {"electrons_per_atom": 4.8, "centre_eV": -1.88, "lower_mark_eV": -4.1, "upper_mark_eV": -0.7}}, "shares_within_0.3_eV_of_the_valence_band_top_percent": {"Te 5p": 76, "Sb 5s": 11, "Ba 5d": 4, "Sb 5p": 4, "In 5p": 1, "Te 5s": 1, "the rest": 2}, "shares_within_0.3_eV_of_the_conduction_band_bottom_percent": {"Te 5p": 31, "In 5s": 23, "Sb 5p": 18, "Te 5s": 9, "Ba 5d": 7, "In 5p": 6, "the rest": 5}, "shares_of_the_highest_filled_state_percent": {"Te 5p": 76, "Sb 5s": 13, "Sb 5p": 4, "Ba 5d": 3, "In 5p": 2, "Te 5s": 1, "the rest": 2}, "shares_of_the_lowest_empty_state_percent": {"In 5s": 35, "Te 5p": 32, "Te 5s": 11, "In 5p": 7, "Ba 5d": 5, "Sb 5p": 5, "the rest": 5}}, "structure": {"cell": {"a": 4.576, "b": 20.415, "c": 13.982}, "sites": [["Ba", "4a", 0, 0.1132, 0], ["Ba", "4a", 0, 0.1286, 0.3772], ["In", "4a", 0, 0.4356, 0.243], ["Sb", "4a", 0, 0.216, 0.6657], ["Te", "4a", 0, 0.0475, 0.6273], ["Te", "4a", 0, 0.2826, 0.0229], ["Te", "4a", 0, 0.3068, 0.3228], ["Te", "4a", 0, 0.355, 0.6866], ["Te", "4a", 0, 0.4966, 0.9138]], "relaxed_in": "r²SCAN+rVV10", "starting_structure": "a calculated one from the Alexandria database"}, "ground_state": {"method": "r²SCAN+rVV10", "program": "our DFT code", "energy_above_hull_meV_per_atom": 0, "magnetic_order": "none"}, "notes_on_the_results": {"notes": ["Part of In 5p lies far down, among the s bands, which pull its lower mark down to −10.9 eV, and can pull its centre too, which comes out at −4.59 eV, so neither is given as a value.", "Part of Sb 5p lies far down, among the s bands, which pull its lower mark down to −8.7 eV, and can pull its centre too, which comes out at −3.60 eV, so neither is given as a value.", "The highest energy at which Ba 5p holds most of the states is −12.98 eV, and the next band begins 0.85 eV above that."]}, "run_times": {"this_property": ["Our DFT code, r²SCAN+rVV10 single point with density of states, 2 runs (18 atoms, 147 k-points, 676-point k-mesh for the density of states): 4.5 to 4.7 min each on 16 vCPUs (AMD EPYC).", "Of these, the runs added for the analysis of the shells (methods run: r²SCAN+rVV10) used 73 vCPU-minutes.", "Of these, the runs added for the analysis of the band edges (methods run: r²SCAN+rVV10) used 75 vCPU-minutes.", "A calculation may also rest on runs that weren't added for it."]}}